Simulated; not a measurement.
{"formula": "AlVO3", "space_group": "P2_1/m", "property": "electric field gradients and quadrupole couplings", "method": {"name": "r²SCAN+U (U = 1 eV on V)", "program": "dft", "known_error": "In our tests on 74 crystals, none a known magnet or with a U, 83 quadrupole couplings lay typically 10% from the measured ones, but small ones can be far off, and in four salts with nearly degenerate d orbitals Fe's Mössbauer splittings were mostly 1.6 to 3 times too large."}, "notes": ["The gradients are for atoms at rest. Vzz is the tensor's principal value of largest size. A coupling is the size of eQVzz/h, for the isotope's tabulated quadrupole moment Q (Stone, IAEA, INDC(NDS)-0833, 2021). A site's number counts its element's sites in the structure's order.", "The gradients are those of the magnetic state, whose order, uneven filling of the orbitals or slight distortion can give a site a gradient or an asymmetry that the structure's symmetry forbids. Where it makes a site's atoms differ, the largest is given. An NQR line leaves out the hyperfine field of that order, which would split it.", "The remaining notes are on the crystal's structure and ground state.", "In our tests on oxides, the gap in r²SCAN with a U missed measured ones by 0.5 eV on average, and was about as often too wide as too narrow.", "r²SCAN+U can choose the wrong magnetic order, or give one to a crystal that really has none."], "caution": "Some of these results are doubtful; see the notes after them.", "structure": {"cell": {"a": 5.028, "b": 3.107, "c": 7.105, "beta": 103.34}, "sites": [["Al", "2e", 0.1394, 0.25, 0.153], ["V", "2e", 0.2806, 0.25, 0.5867], ["O", "2e", 0.4559, 0.25, 0.3548], ["O", "2e", 0.8037, 0.25, 0.9485], ["O", "2e", 0.9592, 0.25, 0.3497]], "relaxed_in": "r²SCAN+U (U = 1 eV on V)", "starting_structure": "a calculated one from the Alexandria database"}, "values": {"sites": {"Al": {"Vzz_1e21_V_per_m2": -2.11, "asymmetry": 0.56, "Vzz_axis": "along b", "isotope": "27Al", "quadrupole_coupling_size_MHz": 7.49, "highest_NQR_line_MHz": 2.13}, "V": {"Vzz_1e21_V_per_m2": 6.13, "asymmetry": 0.44, "isotope": "51V", "quadrupole_coupling_size_MHz": 7.71, "highest_NQR_line_MHz": 1.62}, "O1": {"Vzz_1e21_V_per_m2": 0.7, "asymmetry": 0.27, "isotope": "17O", "quadrupole_coupling_size_MHz": 0.436, "highest_NQR_line_MHz": 0.129}, "O2": {"Vzz_1e21_V_per_m2": -2.52, "asymmetry": 0.41, "isotope": "17O", "quadrupole_coupling_size_MHz": 1.56, "highest_NQR_line_MHz": 0.454}, "O3": {"Vzz_1e21_V_per_m2": -0.99, "asymmetry": 0.87, "isotope": "17O", "quadrupole_coupling_size_MHz": 0.611, "highest_NQR_line_MHz": 0.165}}}, "ground_state": {"method": "r²SCAN+U", "program": "dft", "energy_above_hull_meV_per_atom": 94, "magnetic_order": "antiferromagnetic"}, "notes_on_the_results": {"notes": ["By Löwdin's projections, Al's p orbital along the axis of Vzz holds 0.41 electrons, and the two across it 0.42 each on average. These counts move charge from anions to cations, so they compare only between sites with like neighbours, and to about 0.03 electron. In our tests an imbalance of under 0.2 electron followed the gradient poorly.", "Where the asymmetry is near 1, Vzz's sign and axis say little.", "The remaining notes are on the crystal's structure and ground state.", "Another structure of this formula, one from the Materials Project in space group R-3, lies 71 meV per atom below the crystal.", "The electrons with a U may settle in several states, and this is the lowest that a search found in this cell."]}, "run_times": {"this_property": ["r²SCAN+U single point with electric field gradients (20 atoms, 192 k-points, spin-polarised): 29 s on 16 vCPUs (AMD EPYC).", "r²SCAN+U single point (20 atoms, 192 k-points, spin-polarised): 25 s on 16 vCPUs (AMD EPYC).", "Together these used 14 vCPU-minutes."]}}